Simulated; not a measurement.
{"formula": "Cs2RhBr6", "space_group": "Fm-3m", "property": "orbital make-up of the electronic states", "method": {"name": "r²SCAN+rVV10, with Löwdin's projections of the states", "program": "our DFT code", "known_error": "In our tests on 61 crystals, our DFT code and VASP agreed within 0.05 eV on a centre and 1 point on a share nine times in ten, but another choice of orbitals often changes a share by 10 to 60% of itself, and typically moves a centre by 0.1 eV, or by 0.3 for an early metal's d and 0.7 for a metal's p."}, "notes": ["Our DFT code projects the states on free atoms' orbitals, made orthogonal by Löwdin's method, and our own script averages over energy, so counts and shares are approximate.", "A shell's centre is the mean energy of the middle 80% of its filled states, over all its element's atoms, and its marks are the means around their 10% and 90% points. Its count includes its share of the bonds, so a formally empty shell has one too.", "Energies are from the Fermi level, and states are counted down to −12 eV, or −17 for Cs 5p and Br 4p. A shell may have gaps between its marks, so its centre is a mean and needn't be a level. Weight in a distant band can pull a mark far out, and the centre too.", "Densities of states are of both spins, and are converged to about 5%, except beside narrow peaks and in dips. Those at the Fermi level are averaged over about 0.1 eV, so beside a steep edge they take in its tail.", "The empty d shell of Cs isn't projected on, though those of Ca, Sr and Ba are. So the other atoms' figures take in part of that weight, and can read up to about a fifth higher than they would beside one of those three.", "The rest of the states lies in shells that aren't named, such as most elements' outer s, or in no orbital, as between the atoms. Most metals' empty p shells aren't projected on, so their neighbours' counts and shares take in part of that weight.", "These states are calculated without spin–orbit coupling, which would split Br 4p and Cs 5p.", "The remaining notes are on the crystal's structure and ground state.", "Without a U, r²SCAN+rVV10 can turn an insulating oxide or halide with moments into a metal.", "r²SCAN+rVV10 can give a metal moments that are too large, or that the real one lacks, and can choose the wrong order."], "caution": "The crystal's structure or ground state is in some doubt; see the notes after the results.", "structure": {"cell": {"a": 10.533}, "sites": [["Cs", "8c", 0.25, 0.25, 0.25], ["Rh", "4a", 0, 0, 0], ["Br", "24e", 0.2361, 0, 0]], "relaxed_in": "r²SCAN+rVV10", "starting_structure": "a calculated one, made by putting other elements into a structure from the Materials Project or the Crystallography Open Database and relaxing it with the learned potential PET-OMat"}, "values": {"filled_shells": {"Cs 5p": {"electrons_per_atom": 6.0, "centre_eV": -6.5, "lower_mark_eV": -6.6, "upper_mark_eV": -6.1}, "Rh 4d": {"electrons_per_atom": 7.6, "centre_eV": -2.66, "lower_mark_eV": -3.9, "upper_mark_eV": -0.3}, "Br 4p": {"electrons_per_atom": 5.4, "centre_eV": -1.56, "lower_mark_eV": -3.7, "upper_mark_eV": -0.3}}, "states_at_the_fermi_level_per_eV_per_atom": 0.46, "mean_states_per_eV_per_atom_in_ranges_from_the_fermi_level": {"−1.5 to 0 eV": 1.7, "−0.3 to 0 eV": 1.31, "0 to 0.3 eV": 0.38, "0 to 1.5 eV": 0.079}, "shares_at_the_fermi_level_percent": {"Br 4p": 57, "Rh 4d": 41, "the rest": 2}, "states_at_the_fermi_level_per_eV_per_atom_of_its_element": {"Rh 4d": 1.71, "Br 4p": 0.39}}, "ground_state": {"method": "r²SCAN+rVV10", "program": "our DFT code", "energy_above_hull_meV_per_atom": 20, "magnetic_order": "ferromagnetic", "kind_of_order_is_decided_in_this_method": false}, "notes_on_the_results": {"notes": ["Within 1.5 eV of the Fermi level the density of states, per eV and atom and averaged over about 0.1 eV, is highest (2.34) at −0.45 eV. It stays above half of that from −1.43 to −0.12 eV. Unaveraged, it is under 0.002, as in a gap or a very light band, from about +0.23 to +1.33 eV.", "The remaining notes are on the crystal's structure and ground state.", "A distortion to a lower symmetry strains the crystal by up to 0.3% and shifts atoms by up to 0.02 Å, which is averaged out in the structure that is given.", "The ground state leaves out spin–orbit coupling, which is strong on Rh, and can change or remove the moments, and with them the order and any gap."]}, "run_times": {"this_property": ["Our DFT code, r²SCAN+rVV10 single point with density of states (18 atoms, 6×6×6 k-mesh, 11×11×11 k-mesh for the density of states, spin-polarised): 5.3 min on 16 vCPUs (AMD EPYC)."]}}